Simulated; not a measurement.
{"formula": "Y6Ge3S14", "space_group": "P3", "property": "Bader charges", "method": {"name": "r²SCAN, with Bader's analysis of the density", "program": "our DFT code", "known_error": "In our tests on over 100 crystals, our DFT code's and VASP's mean charges of an element differed by 0.01 e in the median, and by about 0.3 e at most, in perchlorates, where our DFT code's match a calculation with all the electrons."}, "notes": ["Sites are numbered by element in the order of the structure's list, and are given only where an element's atoms differ by 0.05 e or more.", "A Bader charge is not an oxidation state: in a salt it's usually smaller, and in an alloy it also counts how the atoms share the space.", "Our own script averages the atoms' charges, and gives any maximum of the density on a bond between two like atoms of a non-metal or metalloid to those atoms.", "The remaining notes are on the crystal's structure and ground state.", "The gap in r²SCAN is typically 20 to 30% too narrow, by our tests."], "structure": {"cell": {"a": 9.822, "c": 5.906}, "sites": [["Y", "3d", 0.0256, 0.4714, 0], ["Y", "3d", 0.3034, 0.193, 0.5149], ["Ge", "1a", 0, 0, 0.0908], ["Ge", "1b", "1/3", "2/3", 0.5789], ["Ge", "1c", "2/3", "1/3", 0.2234], ["S", "1a", 0, 0, 0.7177], ["S", "1b", "1/3", "2/3", 0.2072], ["S", "3d", 0.0896, 0.2351, 0.2494], ["S", "3d", 0.1889, 0.7569, 0.7404], ["S", "3d", 0.4047, 0.2293, 0.9513], ["S", "3d", 0.515, 0.0786, 0.4466]], "relaxed_in": "r²SCAN", "starting_structure": "a calculated one from the Alexandria database"}, "values": {"mean_charges_e": {"Y": 2.06, "Ge": 1.23, "S": -1.14}, "charges_of_unlike_sites_e": {"Ge1": 1.44, "Ge2": 1.43, "Ge3": 0.81, "S1": -1.08, "S2": -1.07, "S3": -1.06, "S4": -1.06, "S5": -1.27, "S6": -1.23}, "mean_basin_volumes_Å3": {"Y": 14.7, "Ge": 12.9, "S": 26.2}}, "ground_state": {"method": "r²SCAN", "program": "our DFT code", "energy_above_hull_meV_per_atom": 27, "magnetic_order": "none"}, "run_times": {"this_property": ["Our DFT code, r²SCAN single point with Bader charges (23 atoms, 112 k-points): 24 s on 16 vCPUs (AMD EPYC)."]}}